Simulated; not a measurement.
{"formula": "Sr2YBiO6", "space_group": "C2/m", "property": "spin–orbit splittings at the band edges", "method": {"name": "r²SCAN with spin–orbit coupling", "program": "dft", "known_error": "In our tests on 11 semiconductors with no atom heavier than tellurium, r²SCAN's split-off energies were typically 5% under the measured ones (in Carrier and Wei, arXiv:cond-mat/0403409), while its gaps are usually too narrow, and its spin splittings have had only one test against measurement (Sakano et al., arXiv:1205.3005)."}, "notes": ["The bands, and so the gap, were made self-consistent with spin–orbit coupling, with no atom moved.", "The crystal has an inversion, which with time reversal keeps every level twofold, so no band's spins are split.", "Coordinates of k are in the reciprocal axes of the conventional cell.", "The remaining notes are on the crystal's structure and ground state.", "The gap in r²SCAN is typically 20 to 30% too narrow, by our tests."], "values": {"r²SCAN_gap_without_the_coupling_eV": 2.68, "r²SCAN_gap_with_the_coupling_eV": 2.71, "valence_top_at": "zone-boundary point k = (0, 0, 0.5)", "conduction_bottom_at": "zone-boundary point k = (1, 0, 0)", "valence_spin_splitting_meV": 0, "valence_spin_splitting_coefficient_α_eV_Å": 0, "conduction_spin_splitting_meV": 0, "conduction_spin_splitting_coefficient_α_eV_Å": 0}, "structure": {"cell": {"a": 10.239, "b": 5.957, "c": 5.975, "beta": 125.04}, "sites": [["Sr", "4i", 0.248, 0, 0.7317], ["Y", "2a", 0, 0, 0], ["Bi", "2d", 0, 0.5, 0.5], ["O", "4i", 0.2596, 0, 0.1621], ["O", "8j", 0.0553, 0.2552, 0.3148]], "relaxed_in": "r²SCAN", "starting_structure": "a guess, made by putting other elements into a known structure and scaling its cell"}, "ground_state": {"method": "r²SCAN", "program": "dft", "energy_above_hull_meV_per_atom": 13, "magnetic_order": "none"}, "notes_on_the_results": {"notes": ["Without the coupling, neither edge is a threefold level that lies clear of the other bands, so no split-off energy is given.", "The remaining notes are on the crystal's structure and ground state.", "The crystal lies 13 meV per atom above another structure of this formula, one built by analogy with a form of Sr₂DyBiO₆, in space group P2_1/c."]}, "run_times": {"this_property": ["r²SCAN+SOC single point with band energies (10 atoms, 4×4×4 k-mesh, with a search for the band edges over many further k-points): 9 s on 16 vCPUs (AMD EPYC)."]}}